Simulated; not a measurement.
{"formula": "RuAsP", "space_group": "Pmn2_1", "property": "infrared spectrum", "method": {"name": "r²SCAN, from the harmonic vibrations at Γ and the Born charges", "program": "dft", "known_error": "In our tests of r²SCAN on 200 measured infrared and Raman lines of 41 crystals, half of the frequencies were within 1.6% and nine in ten within 7%, soft ones worst, but no intensity was compared with a measurement."}, "notes": ["By symmetry, the optical modes are 3A2, seen in Raman spectra alone; and 5A1 + 2B1 + 5B2, seen in both Raman and infrared spectra.", "Only a few kinds of bond are examined in naming a mode's motion, so it may also stretch others.", "The lines are at their harmonic, transverse frequencies. Stability away from Γ wasn't calculated. Intensities are areas, averaged over directions and for a mole of the formula as it's written. A relative one has the largest as 100, and is null where symmetry forbids the line. Brackets give the direction of the field that is absorbed. Only the main shares of the kinetic energy are given."], "values": {"infrared_active_lines": 12, "strongest_line_cm-1": 282, "its_intensity_km_per_mol": 666, "total_intensity_km_per_mol": 2260, "highest_polar_longitudinal_frequency_cm-1": 466, "lines": [{"frequency_cm-1": 139, "symmetry": "A2", "relative_intensity": null, "raman_active": true, "kinetic_energy": "As 98%"}, {"frequency_cm-1": 176, "symmetry": "B1 (∥ a)", "relative_intensity": 39, "raman_active": true, "kinetic_energy": "As 64%, Ru 29%"}, {"frequency_cm-1": 178, "symmetry": "A1 (∥ c)", "relative_intensity": 4, "raman_active": true, "kinetic_energy": "As 58%, Ru 32%"}, {"frequency_cm-1": 189, "symmetry": "A2", "relative_intensity": null, "raman_active": true, "kinetic_energy": "Ru 97%"}, {"frequency_cm-1": 204, "symmetry": "B2 (∥ b)", "relative_intensity": 8, "raman_active": true, "kinetic_energy": "As 51%, Ru 41%"}, {"frequency_cm-1": 226, "symmetry": "A1 (∥ c)", "relative_intensity": 15, "raman_active": true, "kinetic_energy": "Ru 64%, As 35%"}, {"frequency_cm-1": 229, "symmetry": "B2 (∥ b)", "relative_intensity": 5, "raman_active": true, "kinetic_energy": "Ru 68%, As 29%"}, {"frequency_cm-1": 253, "symmetry": "A2", "relative_intensity": null, "raman_active": true, "kinetic_energy": "P 97%", "motion": "stretches Ru–P"}, {"frequency_cm-1": 272, "symmetry": "A1 (∥ c)", "relative_intensity": 18, "raman_active": true, "kinetic_energy": "As 58%, Ru 40%"}, {"frequency_cm-1": 274, "symmetry": "B2 (∥ b)", "relative_intensity": 56, "raman_active": true, "kinetic_energy": "As 62%, Ru 37%"}, {"frequency_cm-1": 282, "symmetry": "B1 (∥ a)", "relative_intensity": 100, "raman_active": true, "kinetic_energy": "P 78%, Ru 22%", "motion": "stretches Ru–P"}, {"frequency_cm-1": 367, "symmetry": "A1 (∥ c)", "relative_intensity": 20, "raman_active": true, "kinetic_energy": "P 85%", "motion": "stretches As–P"}, {"frequency_cm-1": 396, "symmetry": "A1 (∥ c)", "relative_intensity": 28, "raman_active": true, "kinetic_energy": "P 87%", "motion": "stretches Ru–P"}, {"frequency_cm-1": 403, "symmetry": "B2 (∥ b)", "relative_intensity": 18, "raman_active": true, "kinetic_energy": "P 84%", "motion": "stretches As–P"}, {"frequency_cm-1": 449, "symmetry": "B2 (∥ b)", "relative_intensity": 29, "raman_active": true, "kinetic_energy": "P 89%", "motion": "stretches Ru–P"}]}, "structure": {"cell": {"a": 2.947, "b": 5.284, "c": 6.049}, "sites": [["Ru", "2a", 0, 0.2332, 0], ["As", "2a", 0, 0.4119, 0.3769], ["P", "2a", 0, 0.0772, 0.6367]], "relaxed_in": "r²SCAN", "starting_structure": "a calculated one from the Open Quantum Materials Database"}, "ground_state": {"method": "r²SCAN", "program": "dft", "energy_above_hull_meV_per_atom": 6, "magnetic_order": "none"}, "notes_on_the_results": {"notes": ["The Born charges, as means over directions and each element's atoms, are −5.91 for Ru, 2.84 for As and 3.08 for P. A line's dipole needn't follow from the mean Born charges, since their principal values run from −6.73 to −4.66 for Ru and from 2.22 to 3.47 for As.", "The remaining notes are on the crystal's structure and ground state.", "At its size, the gap in r²SCAN is typically 20 to 40% too narrow, by our tests, and can be under half the real one."]}, "run_times": {"this_property": ["r²SCAN DFPT Γ-point phonons, permittivity and Born charges with their ground state (6 atoms, 270 k-points, further k-points of its own for the field's response): 35 s on 16 vCPUs (AMD EPYC)."]}}